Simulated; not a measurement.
{"formula": "AgGaI3Br", "space_group": "P1", "property": "Bader charges", "method": {"name": "r²SCAN+rVV10, with Bader's analysis of the density", "program": "our DFT code", "known_error": "In our tests on over 100 crystals, our DFT code's and VASP's mean charges of an element differed by 0.01 e in the median, and by about 0.3 e at most, in perchlorates, where our DFT code's match a calculation with all the electrons."}, "notes": ["A Bader charge is not an oxidation state: in a salt it's usually smaller, and in an alloy it also counts how the atoms share the space.", "Our own script averages the atoms' charges, and gives any maximum of the density on a bond between two like atoms of a non-metal or metalloid to those atoms.", "The values leave out spin–orbit coupling.", "The remaining notes are on the crystal's structure and ground state.", "r²SCAN+rVV10 puts Cu's and Ag's filled d levels too high, so such a compound's gap is typically 1 to 2 eV too narrow, and can close.", "With spin–orbit coupling a gap in r²SCAN+rVV10 is usually too narrow, so it needn't be nearer the real one than the gap without."], "structure": {"cell": {"a": 6.193, "b": 6.215, "c": 7.184, "alpha": 64.14, "beta": 64.51, "gamma": 88.51}, "sites": [["Ag", "1a", 0, 0, 0], ["Ga", "1a", 0.7571, 0.2561, 0.5003], ["I", "1a", 0.1452, 0.1595, 0.2463], ["I", "1a", 0.4216, 0.8725, 0.7406], ["I", "1a", 0.6103, 0.6028, 0.2541], ["Br", "1a", 0.8457, 0.3733, 0.7358]], "relaxed_in": "r²SCAN+rVV10", "starting_structure": "a calculated one from the Open Quantum Materials Database"}, "values": {"mean_charges_e": {"Ag": 0.37, "Ga": 1.13, "I": -0.33, "Br": -0.5}, "mean_basin_volumes_Å3": {"Ag": 25.1, "Ga": 14.7, "I": 47.0, "Br": 39.1}}, "ground_state": {"method": "r²SCAN+rVV10", "program": "our DFT code", "energy_above_hull_meV_per_atom": 2, "magnetic_order": "none"}, "run_times": {"this_property": ["Our DFT code, r²SCAN+rVV10 single point with Bader charges (6 atoms, 180 k-points): 25 s on 16 vCPUs (Intel Xeon)."]}}